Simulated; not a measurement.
{"formula": "PtSnSe4", "space_group": "P2/m", "property": "lattice thermal conductivity", "of": {"temperature_K": 300}, "method": {"name": "the phonons' Boltzmann equation with three-phonon, four-phonon and isotope scattering, and wave-like tunnelling between branches, on forces from r²SCAN+rVV10", "program": "The DFT code, phono3py 4.13 and FourPhonon 1.3, with our own scripts for the force constants", "known_error": "In our test of r²SCAN+rVV10 near 300 K on 14 crystals of layers or chains, and none of molecules, it was typically a factor of 1.4 from the measured value, and mostly too high."}, "notes": ["The conductivity is a mean over directions, for the perfect lattice as it is at 0 K, whether or not that survives to this temperature.", "The force constants were fitted to the forces in 244 randomly displaced supercells, with Born charges found by perturbation theory with r²SCAN.", "Across weak bonds the value is the least sure: in three layered crystals, other random supercells moved it by 11 to 24%, and the ratio of the best direction to the worst by up to 37%.", "The strongest bonds set the cubic forces' share, which says little of a loosely held atom.", "The carriers' medians are weighted by the heat that each mode carries, and that of the free path needn't be the product of the other two. These medians follow whichever modes still carry the heat, so more scattering can raise them.", "The carriers' speed along a direction is only its part that way, and the figures that name no direction are of the mean.", "Branches are counted from the lowest at each wavevector.", "The phonons' mesh has 2,057 wavevectors, and a listed mode's share of the heat is that of all its equivalent wavevectors together. The modes nearest Γ also stand for the longer waves that the mesh misses, so their shares, and those of the lowest frequencies, depend on the mesh.", "The grains' walls are taken to scatter every phonon. The values by axis within one grain include tunnelling.", "The crystal is taken as perfectly ordered, and any mixing of its elements on one kind of site, as in a solid solution, would usually lower the conductivity, and greatly if their masses differ widely.", "An element's sites are numbered in the order in which the structure lists them.", "Wavevectors q are in the reciprocal axes of the conventional cell.", "The values leave out spin–orbit coupling."], "caution": "The crystal's structure or ground state is in some doubt; see the notes after the results.", "values": {"conductivity_W_per_m_K": 13, "conductivity_by_axis_W_per_m_K": {"a": 18, "b": 21, "c": 1.4}, "isotopically_pure_conductivity_W_per_m_K": 14, "conductivity_in_100_nm_grains_W_per_m_K": 7.6, "conductivity_by_axis_within_one_100_nm_grain_W_per_m_K": {"a": 10, "b": 12, "c": 0.74}, "frequency_below_which_heat_is_carried_in_100_nm_grains_cm-1": {"50%": 67, "90%": 119}, "percent_of_heat_by_the_lowest_three_branches_in_100_nm_grains": 62, "lattice_thermal_diffusivity_mm2_per_s": 8.1, "isochoric_heat_capacity_MJ_per_m3_K": 1.66, "heat_carriers": {"median_free_path_nm": 61, "median_speed_km_per_s": 2.3, "median_lifetime_ps": 22, "percent_of_heat_capacity_that_carries_half_the_heat": 3.3}, "heat_carriers_along_the_best_direction": {"median_speed_km_per_s": 2.1, "median_lifetime_ps": 21, "percent_of_heat_capacity_that_carries_half_the_heat": 2.2}, "heat_carriers_along_the_worst_direction": {"median_speed_km_per_s": 0.86, "median_lifetime_ps": 56, "percent_of_heat_capacity_that_carries_half_the_heat": 0.28}, "frequency_below_which_heat_is_carried_cm-1": {"50%": 56, "90%": 109}, "percent_of_heat_by_frequency_cm-1": {"0 to 20": 8, "20 to 40": 24, "40 to 60": 23, "60 to 80": 19, "80 to 100": 13, "100 to 120": 8, "120 to 140": 3, "over 140": 3}, "percent_of_heat_by_branch": {"1": 12, "2": 24, "3": 36, "4": 14, "5": 8, "6": 3, "7 to 18": 3}, "modes_that_carry_the_most_heat": [{"branch": 3, "at": "q = (0, 1/17, 0)", "equivalent_wavevectors": 2, "frequency_cm-1": 23, "speed_km_per_s": 4.3, "lifetime_ps": 190, "percent_of_heat": 1.6}, {"branch": 3, "at": "q = (1/11, 0, 0)", "equivalent_wavevectors": 2, "frequency_cm-1": 21, "speed_km_per_s": 4.4, "lifetime_ps": 200, "percent_of_heat": 1.5}, {"branch": 3, "at": "q = (0, 1/17, 1/11)", "equivalent_wavevectors": 4, "frequency_cm-1": 24, "speed_km_per_s": 4.1, "lifetime_ps": 110, "percent_of_heat": 1.4}, {"branch": 3, "at": "q = (1/11, 0, −1/11)", "equivalent_wavevectors": 2, "frequency_cm-1": 21, "speed_km_per_s": 4.0, "lifetime_ps": 210, "percent_of_heat": 1.3}, {"branch": 3, "at": "q = (1/11, 1/17, 0)", "equivalent_wavevectors": 4, "frequency_cm-1": 30, "speed_km_per_s": 4.2, "lifetime_ps": 80, "percent_of_heat": 1.1}, {"branch": 2, "at": "q = (1/11, 1/17, −1/11)", "equivalent_wavevectors": 4, "frequency_cm-1": 18, "speed_km_per_s": 2.5, "lifetime_ps": 230, "percent_of_heat": 1.0}, {"branch": 3, "at": "q = (1/11, 1/17, 1/11)", "equivalent_wavevectors": 4, "frequency_cm-1": 31, "speed_km_per_s": 4.0, "lifetime_ps": 90, "percent_of_heat": 1.0}, {"branch": 2, "at": "q = (1/11, 1/17, 0)", "equivalent_wavevectors": 4, "frequency_cm-1": 19, "speed_km_per_s": 2.7, "lifetime_ps": 150, "percent_of_heat": 0.8}], "heat_capacity_weighted_anharmonic_linewidth_percent_of_frequency": 0.72, "cubic_forces_at_classical_thermal_displacements_percent_of_harmonic": 15, "four_phonon_percent_of_heat_carrying_phonons_scattering": 4, "tunnelling_percent_of_conductivity": 0}, "structure": {"cell": {"a": 6.519, "b": 3.78, "c": 5.784, "beta": 91.2}, "sites": [["Pt", "1a", 0, 0, 0], ["Sn", "1e", 0.5, 0.5, 0], ["Se", "2m", 0.3171, 0, 0.2601], ["Se", "2n", 0.1432, 0.5, 0.763]], "relaxed_in": "r²SCAN+rVV10", "starting_structure": "a calculated one from the Open Quantum Materials Database"}, "ground_state": {"method": "r²SCAN+rVV10", "program": "dft", "energy_above_hull_meV_per_atom": 13, "magnetic_order": "none"}, "notes_on_the_results": {"notes": ["The conductivity would be 5% higher without four-phonon scattering, and 11% lower in the relaxation-time approximation.", "Our own correction for the longest sound waves, which phono3py's mesh samples poorly, gives 6% of the conductivity.", "By the fitted force constants, the lowest optical mode at Γ is 85 cm⁻¹, with 39% of its kinetic energy on Se (22% on Se1 and 17% on Se2), 36% on Sn and 25% on Pt; and the lowest mode of the waves that double the cell, at q = (0, 0, 1/2), is 20 cm⁻¹, moving the atoms mostly along b, with 48% of its kinetic energy on Se (24% on Se1 and 24% on Se2), 32% on Pt and 21% on Sn. Under 40 cm⁻¹ the fit can be off by tens of cm⁻¹, and can hide a weak instability. A mode can be low because its atoms are heavy, so these shares needn't show which atom is held most loosely.", "A separate calculation of its harmonic spectrum, by frozen waves, found no imaginary mode at its own wavevectors.", "The remaining notes are on the crystal's structure and ground state.", "The crystal's relaxation moved far from the starting structure.", "The crystal lies 13 meV per atom above another structure of this formula, one from our own calculations in space group P-1.", "At its size, the gap in r²SCAN+rVV10 is typically 20 to 40% too narrow, by our tests, and can be under half the real one."]}, "run_times": {"this_property": ["Drawing of randomly displaced supercells: 1 s on 4 vCPUs (Intel Xeon).", "r²SCAN+rVV10 single point, 150 runs: from 15 s (18 atoms, 18 k-points) to 32 s (30 atoms, 2×2×2 k-mesh) on 4 vCPUs (AMD EPYC), summing to 54 min.", "r²SCAN+rVV10 single point, 98 runs: from 8 s (30 atoms, 10 k-points) to 21 s (30 atoms, 3×3×3 k-mesh) on 16 vCPUs, summing to 19 min.", "r²SCAN DFPT permittivity and Born charges with their ground state (6 atoms, 168 k-points, 672-point k-mesh for the density and further k-points of its own for the field's response): 69 s on 16 vCPUs (AMD EPYC).", "phono3py and FourPhonon, phonon Boltzmann transport with three-phonon scattering and randomly sampled four-phonon processes, after a fit of force constants to given forces (6 atoms, 2,057 three-phonon q-points): 13 min on 16 vCPUs (AMD EPYC).", "Together these used 12 vCPU-hours."]}}